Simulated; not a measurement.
{"formula": "PdCrO2", "space_group": "R-3m", "property": "the elastic constants, and the bulk, shear and Young's moduli", "method": {"name": "small strains, starting from the crystal as relaxed in PBE+D3", "program": "our DFT code", "run_in": "PBE+D3", "as_run": ["Our DFT code strained the relaxed crystal, in PBE+D3."], "by_quantity": ["bulk modulus: PBE+D3, Hill's mean"], "in_general": "The cell is strained slightly along each independent direction, its atoms are relaxed, and the elastic constants are read from the stresses, in the ground state's own method and magnetic order. The moduli are Hill's means for a dense polycrystal at 0 K. They say how a perfect crystal gives at first, and nothing of when it yields or breaks. Our DFT code, VASP or ABINIT gives the forces and stresses, and our own scripts fit the constants to them. Outside our DFT code they also relax the atoms, and they correct VASP's stress for its cutoff.", "caveats": ["The ground state's runs didn't search the filling of the open d or f shell, so a state of lower energy, perhaps with a gap, may have been missed."]}, "notes": ["Our DFT code strained the relaxed crystal, in PBE+D3."], "structure": {"cell": {"a": 2.891, "c": 18.309}, "sites": [["Pd", "3a", 0, 0, 0], ["Cr", "3b", 0, 0, 0.5], ["O", "6c", 0, 0, 0.11]], "relaxed_in": "PBE+D3", "starting_structure": "a calculated one from the Materials Project"}, "values": {"bulk_modulus_in_GPa": 176, "shear_modulus_in_GPa": 64, "Young's_modulus_in_GPa": 172}, "notes_on_the_results": {"notes": ["Elastic constants in GPa (atoms relaxed under strains of about 2%, x along a and y in the plane of a and b, averaged over magnetic domains): C₁₁ = 221, C₁₂ = 99.2, C₁₃ = 145, C₃₃ = 512, C₄₄ = 48.3, C₁₄ = −6.9.", "A polycrystal, by Hill's mean: bulk modulus 176 GPa, shear modulus 64.1 GPa, Young's modulus 172 GPa, Poisson's ratio 0.34."]}, "run_times": {"this_calculation": ["Our DFT code, PBE+D3 relaxation in a fixed cell for the elastic constants, 9 runs (16 atoms, 891 k-points, spin-polarised): from 90 s (4 steps) to 14 min (5 steps) on 16 vCPUs, summing to 39 min."]}}